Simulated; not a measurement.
{"formula": "Cs2AgPmCl6", "space_group": "Fm-3m", "property": "refractive index and optical absorption", "method": {"name": "r²SCAN+rVV10 by independent particles, moved to HSE06's gap, without excitons, local fields, phonons or spin–orbit coupling", "program": "our DFT code", "known_error": "We have no test with 4f electrons held in the core, and in our tests on 54 other crystals with direct gaps over 1.2 eV, it missed the refractive index measured below the gap by 3% on average."}, "notes": ["The 4f electrons of Pm are held in the core, so every transition from or to them is missing, and the real crystal can absorb light below these onsets.", "The onsets rest on HSE06's gap, which is too narrow in such halides, and leave out excitons, which lower a real edge and so take back part of that error. In our tests on five, that gap lay from 1.5 eV under the measured edge of absorption to 0.3 above it.", "The remaining notes are on the crystal's structure and ground state.", "Pm is calculated as trivalent, with its 4f electrons held in the core, so their moment and levels are left out. Its PAW file is pslibrary's, regenerated with an added f projector that was set by agreement with VASP.", "r²SCAN+rVV10 puts Cu's and Ag's filled d levels too high, so such a compound's gap is typically 1 to 2 eV too narrow, and can close."], "values": {"refractive_index_at_long_wavelengths": 1.74, "electronic_permittivity": 3.03, "refractive_index_at_589_nm": 1.77, "abbe_number": 39, "onset_of_direct_absorption_at_1_per_μm_eV": 5.38, "onset_above_band_gap_eV": 0.13, "onset_of_direct_absorption_at_10_per_μm_eV": 5.98, "direct_absorption_at_589_nm_per_μm": 0, "efficiency_of_an_ideal_solar_cell_0.5_μm_thick_by_direct_absorption_percent": 0.0}, "structure": {"cell": {"a": 10.763}, "sites": [["Cs", "8c", 0.25, 0.25, 0.25], ["Ag", "4a", 0, 0, 0], ["Pm", "4b", 0.5, 0.5, 0.5], ["Cl", "24e", 0.25, 0, 0]], "relaxed_in": "r²SCAN+rVV10", "starting_structure": "a guess, made by putting other elements into another crystal's structure, and relaxing or resizing it with learned potentials"}, "ground_state": {"method": "r²SCAN+rVV10", "program": "our DFT code", "energy_above_hull_meV_per_atom": 0, "magnetic_order_without_4f_moments": "none"}, "notes_on_the_results": {"notes": ["Every transition is moved up by 1.09 eV, which makes the least direct gap 5.38 eV, as in HSE06. The band gap in HSE06 is 5.25 eV, and without phonons nothing is absorbed between the two.", "The transition across r²SCAN+rVV10's least direct gap, at L, is weak: its Kane energy 2|p|²/m is 0.39 eV, as a mean over polarisations. That is summed over the 2 transitions within about 0.03 eV of the lowest. The first transition at that point whose mean Kane energy is 1 eV or more lies 1.28 eV higher.", "Up to 12 eV, the mean ε₂, smoothed by 0.1 eV, has peaks of 0.49 at 5.6 eV, 1.9 at 6.7 eV, 5.1 at 7.3 eV and 3.2 at 10.9 eV."]}, "run_times": {"this_property": ["Our DFT code, HSE06 single point with band energies (10 atoms, 16 k-points, bands at 2 k-points): 32 s on 16 vCPUs (Intel Xeon).", "Our DFT code, r²SCAN+rVV10 single point with independent-particle optics (10 atoms, 4×4×4 k-mesh, 105 bands, k·p interpolation between the k-points): 32 s on 4 vCPUs (Intel Xeon).", "Our DFT code, r²SCAN+rVV10 single point with independent-particle optics (10 atoms, 4×4×4 k-mesh, 1 k-point for the optics, 32 empty bands): 24 s on 4 vCPUs (Intel Xeon).", "Together these used 12 vCPU-minutes."]}}